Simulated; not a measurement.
{"formula": "Nb2MnFe3", "space_group": "P6_3/mmc", "property": "magnetocrystalline anisotropy and orbital moments", "method": {"name": "r²SCAN with spin–orbit coupling, in the projected form, by second variation, summed by tetrahedra, without the spins' canting", "program": "dft", "known_error": "On 20 ferromagnetic metals in our tests, given their measured structures and orders, it had the measured easy direction for 16 and the anisotropy constant within a factor of two for 10, but another order can reverse its sign. r²SCAN has no unique form for spins that can tilt. On 60 random magnets with small cells, in the DFT code but with smearing, older PAW data and coarser k-meshes, the spin–orbit part in its multicollinear form, which we trust less, differed from the projected form's by a median of 21%, and had the other sign for 6."}, "notes": ["The anisotropy is for 0 K, and includes the dipolar energy. We haven't tested the orbital moments against measurements.", "The remaining notes are on the crystal's structure and ground state.", "r²SCAN puts the magnetic metals Cr, Fe and Co too low in energy beside many of their compounds, so one that has been made can seem unstable, most of all where that element is among its competing phases.", "r²SCAN can give a metal moments that are too large, or that the real one lacks, and can choose the wrong order."], "caution": "The crystal's structure or ground state is in some doubt; see the notes after the results.", "structure": {"cell": {"a": 4.862, "c": 8.062}, "sites": [["Nb", "4f", "1/3", "2/3", 0.0602], ["Mn", "2a", 0, 0, 0], ["Fe", "6h", 0.8302, 0.6604, 0.25]], "relaxed_in": "r²SCAN", "starting_structure": "a calculated one from the Open Quantum Materials Database"}, "values": {"anisotropy_constant_MJ_per_m3": -1.22, "anisotropy_energy_meV_per_magnetic_atom": -0.16, "easy_plane_at_right_angles_to": "c", "direction_is_clear_of_the_k_point_error": true, "field_that_turns_it_out_of_the_plane_T": 10, "spin_magnetisation_T": 0.3, "orbital_moments_μB": {"spins along c": {"Nb": -0.008, "Mn": -0.004, "Fe": 0.044}, "spins along a": {"Nb": -0.007, "Mn": 0.001, "Fe": 0.045}}}, "ground_state": {"method": "r²SCAN", "program": "dft", "energy_above_hull_meV_per_atom": 36, "magnetic_order": "ferrimagnetic"}, "notes_on_the_results": {"notes": ["In the calculated order, spins are parallel out to 2.39 Å, and opposed in half of the Fe–Mn pairs at 2.47 Å and in none of the Fe–Fe pairs at 2.48 Å. The real crystal's pattern can be another.", "Spin–orbit coupling is added to the collinear state by second variation. In r²SCAN the spin moments within atomic spheres are Nb −0.24 and −0.38; Mn 2.80; Fe 2.51 and −2.37 μB. The magnetic atoms are taken to be those of Mn and Fe.", "The spins lie in the plane at right angles to c. Along c they cost 0.158 meV per magnetic atom more, so K = −1.22 MJ/m³, to within about 0.09 from the k-points and how they are summed.", "In meV per magnetic atom, the energy along a less that along c is made of −0.058 from spin–orbit coupling in second variation with smearing, −0.024 from removing the smearing and −0.076 from the dipolar fields between the atoms (without a sample's shape). Half the change in each element's spin–orbit energy is Nb −0.073, Mn −0.076, Fe +0.088. That splits what two elements cause together equally between them, and would add up to the first part if second order were exact.", "Orbital moments are means over a site's atoms, projected on orthogonalised (Löwdin) atomic orbitals, in second variation, and positive where parallel to the atom's spin.", "As a magnet it has no easy axis, and so no magnetic hardness.", "The dipolar part is summed over the spin density of the run without spin–orbit coupling. It leaves out each atom's field on itself, taking an atom to be all the points that lie nearest to it. With touching spheres as the atoms, it would be −0.077 meV per magnetic atom, in place of −0.076.", "In its projected form, r²SCAN sees the spin density only along the direction that is being tested, so a tilt of the spins away from that direction has no exchange field. Symmetry lets the spins cant when they lie along some of these directions. The projected form leaves out the energy of that canting, which can exceed the whole anisotropy, and reverse its sign.", "The finest k-mesh has 8,640 points. The directions' energies are summed on it by tetrahedra, which have no smearing but converge more slowly with the k-mesh. The density, the spin and orbital moments and the elements' shares have a Gaussian smearing of 0.1 eV. The PAW data and the cutoff, of 561 eV, are the defaults of the DFT code.", "The remaining notes are on the crystal's structure and ground state.", "In its magnetic order, a distortion shifts atoms by up to 0.05 Å, which is averaged out in the structure that is given."]}, "run_times": {"this_property": ["r²SCAN single point (12 atoms, 320 k-points, spin-polarised): 34 s on 4 vCPUs (Intel Xeon).", "NumPy and SciPy, dipolar sum over the spin density: 6 s on 4 vCPUs (Intel Xeon).", "r²SCAN single point with force-theorem magnetic anisotropy, continued from the converged state, 2 runs (12 atoms, 320 k-points, spin-polarised): 5.5 min (2,560-point k-mesh for the non-self-consistent bands) and 12 min (8,640-point k-mesh for the non-self-consistent bands) on 4 vCPUs (Intel Xeon).", "Together these used 74 vCPU-minutes."]}}